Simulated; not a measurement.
{"formula": "LiCSO3F3", "space_group": "P2_1/c", "property": "Bader charges", "method": {"name": "r²SCAN+rVV10, with Bader's analysis of the density", "program": "our DFT code", "known_error": "In our tests on over 100 crystals, our DFT code's and VASP's mean charges of an element differed by 0.01 e in the median, and by about 0.3 e at most, in perchlorates, where our DFT code's match a calculation with all the electrons."}, "notes": ["A Bader charge is not an oxidation state: in a salt it's usually smaller, and in an alloy it also counts how the atoms share the space.", "Our own script averages the atoms' charges, and gives any maximum of the density on a bond between two like atoms of a non-metal or metalloid to those atoms.", "The remaining notes are on the crystal's structure and ground state.", "The gap in r²SCAN+rVV10 is typically 20 to 30% too narrow, by our tests."], "structure": {"cell": {"a": 9.801, "b": 4.977, "c": 9.484, "beta": 93}, "sites": [["Li", "4e", 0.1035, 0.1116, 0.0927], ["C", "4e", 0.3501, 0.722, 0.4109], ["S", "4e", 0.1843, 0.6038, 0.915], ["O", "4e", 0.091, 0.6815, 0.4542], ["O", "4e", 0.1554, -0.0049, 0.2735], ["O", "4e", 0.2063, 0.0993, 0.5227], ["F", "4e", 0.3403, 0.5159, 0.3221], ["F", "4e", 0.3838, 0.6316, 0.5408], ["F", "4e", 0.4457, 0.6102, 0.8703]], "relaxed_in": "r²SCAN+rVV10", "starting_structure": "a measured one from the Crystallography Open Database"}, "values": {"mean_charges_e": {"Li": 0.91, "C": 1.89, "S": 3.49, "O": -1.43, "F": -0.66}, "mean_basin_volumes_Å3": {"Li": 3.1, "C": 3.2, "S": 4.8, "O": 18.6, "F": 15.2}}, "ground_state": {"method": "r²SCAN+rVV10", "program": "our DFT code", "energy_above_hull_meV_per_atom": 135, "magnetic_order": "none"}, "notes_on_the_results": {"notes": ["The basins leave out 3% of the cell, where the density is under 0.001 electrons per bohr³.", "The remaining notes are on the crystal's structure and ground state.", "Its volume ends 7% smaller than in the measured structure from which it began. The calculation leaves out thermal and zero-point expansion."]}, "run_times": {"this_property": ["Our DFT code, r²SCAN+rVV10 single point with Bader charges (36 atoms, 80 k-points): 29 s on 16 vCPUs (AMD EPYC)."]}}